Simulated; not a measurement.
{"formula": "Na2PbUBr8", "space_group": "P2/m", "property": "magnetic ground state among collinear orders", "method": {"name": "r²SCAN+U (U = 1 eV on uranium)", "program": "dft", "known_error": "On oxides and halides of Ce and uranium we have tested it on only two measured magnets, which are too few to give its error."}, "notes": ["The moments are spins alone, and a site's is that within a sphere whose radius is about 0.4 of its atom's shortest bond.", "The values with spin–orbit coupling rest on a further run, with no atom moved and the spins started along c. All the others leave it out. A small change in an actinide's spin doesn't show that the coupling matters little.", "The moments on uranium are the spins alone, without the orbital moment, which opposes the spin and is usually as large or larger. The real moments on uranium, and their order, may be quite different, or they may vanish.", "In our tests on UO₂, CeO₂ and CeF₃, the gap in r²SCAN+U was about 1 to 3 eV too narrow (against the measured gaps in Chen and Kaltsoyannis, J. Phys. Chem. C 126, 11426, 2022; Lukens et al., Chemical Science, 2023; and Itoh et al., Journal of Luminescence, 2009)."], "caution": "Some of these results are doubtful; see the notes after them.", "values": {"magnetic_order": "ferromagnetic", "kind_of_order_is_decided_in_this_method": false, "net_moment_μB_per_formula_unit": 2.0, "magnetisation_T": 0.056, "site_moments_μB": {"U": 1.97}, "with_spin_orbit": {"sizes_of_spin_moments_μB": {"U": 1.85}, "net_spin_moment_μB_per_formula_unit": 1.9}, "without_it_on_the_same_k_points": {"sizes_of_spin_moments_μB": {"U": 1.97}, "net_spin_moment_μB_per_formula_unit": 2.0}, "list_of_orders": [{"order": "spins opposed in all of the U–U pairs at 6.69 Å, none at 7.03 Å and all at 8.91 Å", "energy_meV_per_magnetic_atom": -0.8}, {"order": "spins opposed in none of the U–U pairs at 6.69 Å, all at 7.03 Å and none at 8.91 Å", "energy_meV_per_magnetic_atom": -0.8}, {"order": "spins opposed in all of the U–U pairs at 6.69 Å, none at 7.03 Å and none at 8.91 Å", "energy_meV_per_magnetic_atom": -0.8}, {"order": "spins opposed in all of the U–U pairs at 6.69 Å, all at 7.03 Å and none at 8.91 Å", "energy_meV_per_magnetic_atom": -0.7}, {"order": "parallel spins", "energy_meV_per_magnetic_atom": 0}]}, "structure": {"cell": {"a": 6.685, "b": 8.913, "c": 7.027, "beta": 92.45}, "sites": [["Na", "2i", 0, 0.2393, 0], ["Pb", "1g", 0.5, 0, 0.5], ["U", "1h", 0.5, 0.5, 0.5], ["Br", "2m", 0.2337, 0, 0.1594], ["Br", "2n", 0.2448, 0.5, 0.1765], ["Br", "4o", 0.2685, 0.2718, 0.6561]], "relaxed_in": "r²SCAN+U (U = 1 eV on uranium)", "starting_structure": "a calculated one from the Alexandria database"}, "ground_state": {"method": "r²SCAN+U", "program": "dft", "energy_above_hull_meV_per_atom": 37}, "notes_on_the_results": {"notes": ["By their coarse meshes of k-points, the list's energies can be several meV off.", "The lowest orders that were compared lie within 1 meV per magnetic atom of each other, so in this method the crystal would order only below about 10 K, if at all, unless other pairs of spins couple more strongly.", "The magnetic order is undecided, since the lowest states are too close to rank with confidence. One of them has opposed spins and no net moment, and the values are for another.", "No state is clearly lower than this one, of those found from nine collinear starts. The list's distances and energies, per U, are from rougher runs with fewer k-points, on the structure relaxed from parallel spins. With the full k-points, and relaxed only where that promised a gain, the best other state lies 0.2 meV per U lower. That is so slight that parallel spins are shown by convention. The list leaves out further states, from −0.2 up.", "An order of the f orbitals strains the crystal by up to 0.2% and shifts atoms by up to 0.02 Å, which is averaged out in the structure that is given.", "The electrons with a U may settle in several states, and this is the lowest that a search found in this cell. The orbitals with a U have less symmetry than the starting structure, and the atoms were free to follow."]}}